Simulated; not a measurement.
{"formula": "Nb2Cr4Al3C3", "space_group": "C2/c", "property": "Bader charges", "method": {"name": "r²SCAN, with Bader's analysis of the density", "program": "our DFT code", "known_error": "In our tests on over 100 crystals, our DFT code's and VASP's mean charges of an element differed by 0.01 e in the median, and by about 0.3 e at most, in perchlorates, where our DFT code's match a calculation with all the electrons."}, "notes": ["A Bader charge is not an oxidation state: in a salt it's usually smaller, and in an alloy it also counts how the atoms share the space.", "Our own script averages the atoms' charges, and gives any maximum of the density on a bond between two like atoms of a non-metal or metalloid to those atoms.", "Electrons between the atoms, as in an electride, count as an atom's unless the density has a maximum there.", "The remaining notes are on the crystal's structure and ground state.", "r²SCAN puts the magnetic metals Cr, Fe and Co too low in energy beside many of their compounds, so one that has been made can seem unstable, most of all where that element is among its competing phases.", "r²SCAN can give a metal moments that are too large, or that the real one lacks, and can choose the wrong order."], "values": {"mean_charges_e": {"Nb": 1.27, "Cr": 0.46, "Al": 0.17, "C": -1.63}, "mean_basin_volumes_Å3": {"Nb": 14.3, "Cr": 11.3, "Al": 13.5, "C": 10.0}}, "structure": {"cell": {"a": 8.861, "b": 5.122, "c": 13.051, "beta": 103.24}, "sites": [["Nb", "8f", 0.0448, 0.0825, 0.8882], ["Cr", "8f", 0.1085, 0.4125, 0.0774], ["Cr", "8f", 0.2264, 0.4177, 0.4225], ["Al", "4e", 0, 0.4372, 0.25], ["Al", "8f", 0.2391, 0.1548, 0.2499], ["C", "4c", 0.25, 0.25, 0], ["C", "8f", 0.0832, 0.2493, 0.5]], "relaxed_in": "r²SCAN", "starting_structure": "a calculated one from the Open Quantum Materials Database"}, "ground_state": {"method": "r²SCAN", "program": "our DFT code", "energy_above_hull_meV_per_atom": 17, "magnetic_order": "antiferromagnetic"}, "run_times": {"this_property": ["Our DFT code, r²SCAN single point with Bader charges (24 atoms, 300 k-points, spin-polarised): 2.6 min on 16 vCPUs (AMD EPYC)."]}}